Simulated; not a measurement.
{"formula": "FeTaNbO6", "space_group": "P4_2nm", "property": "band gap", "method": {"name": "HSE06, without phonons or spin–orbit coupling, but for the values that name the coupling", "program": "dft", "known_error": "In our tests on 44 magnetic insulators of 3d metals, HSE06 missed the measured gap, mostly an edge of absorption, by 0.7 eV on average, and was usually too wide."}, "notes": ["Whether the gap is direct is judged in the zone of the magnetic cell, which is twice as large as the crystal's primitive cell and folds its bands.", "That is with the moments along c, and is only an estimate, since a magnet's band edges may be other states in the two methods.", "The remaining notes are on the crystal's structure and ground state.", "r²SCAN+U can choose the wrong magnetic order, or give one to a crystal that really has none."], "structure": {"cell": {"a": 4.773, "c": 9.19}, "sites": [["Fe", "2a", 0, 0, 0], ["Ta", "2a", 0, 0, 0.3318], ["Nb", "2a", 0, 0, 0.6706], ["O", "4c", 0.1887, 0.1887, 0.5], ["O", "4c", 0.2065, 0.2065, 0.1801], ["O", "4c", 0.2071, 0.2071, 0.821]], "relaxed_in": "r²SCAN+U (U = 2.5 eV on Fe)", "starting_structure": "a calculated one from the Alexandria database"}, "values": {"band_gap_eV": 2.14, "gap_type": "indirect", "least_direct_gap_eV": 2.18, "band_gap_with_spin_orbit_eV": 2.12, "sizes_of_the_largest_moments_within_atomic_spheres_μB": {"Fe": 3.5}}, "ground_state": {"method": "r²SCAN+U", "program": "dft", "energy_above_hull_meV_per_atom": 12, "band_gap_eV": 1.68, "band_gap_with_spin_orbit_eV": 1.65, "magnetic_order": "antiferromagnetic"}, "notes_on_the_results": {"notes": ["The gap with spin–orbit coupling is HSE06's, less the 0.02 eV that the coupling takes from the gap in r²SCAN+U on this structure."]}, "run_times": {"this_property": ["HSE06 single point with band energies, 2 runs (36 atoms, 45 k-points, bands at 10 k-points, spin-polarised): 2.0 to 2.5 min each on 32 vCPUs (AMD EPYC).", "PBEsol+U single point, 2 runs (36 atoms, 12 k-points, spin-polarised): 22 to 23 s each on 4 vCPUs (AMD EPYC).", "PBEsol+U search for the lowest filling of the orbitals (36 atoms, 12 k-points, spin-polarised, light settings): 2.8 min on 4 vCPUs (AMD EPYC).", "Together these used 2.6 vCPU-hours."]}}